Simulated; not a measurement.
{"formula": "FrKMnCl4", "space_group": "P2_1/m", "property": "relaxed structure and formation energy", "method": {"name": "r²SCAN+U+rVV10 (U = 1.7 eV on Mn)", "program": "dft", "known_error": "On oxides and halides with a U in our tests, it missed measured formation enthalpies by 0.03 eV per atom and volumes by 2% on average."}, "notes": ["DFT took every step of the relaxation. No distortion of lower symmetry was looked for, except any that an order of spins or orbitals brings, so the crystal may be unstable against one.", "The values with spin–orbit coupling rest on a further run, with no atom moved and the spins started along c. All the others leave it out.", "The hull is built from a list of measured and predicted phases of these elements, in the same method. Most of those were relaxed by a learned potential and then loosely by DFT, which in a few left the potential's cell as it was.", "The energies of the metals with a U, and of O₂, F₂ and Cl₂, each have a shift that is fitted to measured formation enthalpies.", "A label such as Cl1 counts that element's sites, in the structure's order.", "The formation energy is relative to bcc Fr (a calculated form, as the solid has never been made), bcc K, Mn's fitted energy and Cl₂'s fitted energy.", "Nearly all the compounds of Fr from which the hull is built are copies of like elements' compounds, so a missing competing phase is likelier than usual.", "Francium has no stable isotope, so this crystal is radioactive.", "In our tests on five chlorides and bromides, the gap in r²SCAN with a U was up to 1.5 eV too narrow.", "r²SCAN+U+rVV10 can choose the wrong magnetic order, or give one to a crystal that really has none."], "caution": "Some of these results are doubtful; see the notes after them.", "values": {"formation_energy_eV_per_atom": -1.983, "energy_above_hull_meV_per_atom": 52, "band_gap_eV": 4.48, "gap_is_direct": true, "least_direct_gap_eV": 4.48, "density_g_per_cm3": 3.51, "volume_Å3_per_atom": 31.03, "magnetic_order": "antiferromagnetic", "kind_of_order_is_decided_in_this_method": true, "net_moment_μB_per_formula_unit": 0.0, "formation_energy_with_spin_orbit_eV_per_atom": -1.983, "band_gap_with_spin_orbit_eV": 4.48, "dimensions_of_bonding": 3, "is_polar": false, "nearest_neighbours_Å": {"Mn–Cl": 2.33, "K–Cl": 3.12, "Fr–Cl": 3.43}, "neighbours": {"Fr": "10 Cl at 3.43 to 3.93 Å [1 more Cl at 4.34 Å]", "K": "9 Cl at 3.12 to 3.81 Å and 2 Mn at 3.52 and 3.77 Å", "Mn": "4 Cl (1 at 2.33, 2 at 2.35 and 1 at 2.36 Å) [MnCl₄ tetrahedron, angles 105 to 115°]", "Cl1": "1 Mn at 2.33 Å, 1 K at 3.28 Å and 3 Fr (1 at 3.61 and 2 at 3.67 Å)", "Cl2": "1 Mn at 2.36 Å, 4 K (1 at 3.12, 1 at 3.42 and 2 at 3.81 Å) and 1 Fr at 3.43 Å", "Cl3": "1 Mn at 2.35 Å, 2 K at 3.19 and 3.35 Å and 3 Fr (1 at 3.69, 1 at 3.89 and 1 at 3.93 Å)"}, "shortest_distances_of_other_pairs_Å": {"Fr–Mn": 3.96}, "lowest_mixture_of_other_formulas": [{"formula": "FrMnCl3", "space_group": "R-3m", "share_of_atoms": 0.714, "formation_energy_eV_per_atom": -1.957, "structure_is_by_analogy": true}, {"formula": "KCl", "space_group": "Fm-3m", "share_of_atoms": 0.286, "formation_energy_eV_per_atom": -2.232, "structure_is_from": "the Materials Project"}], "energy_above_that_mixture_meV_per_atom": 52}, "structure": {"cell": {"a": 6.426, "b": 7.241, "c": 10.213, "beta": 113.92}, "sites": [["Fr", "2e", 0.1586, 0.25, 0.4066], ["K", "2e", 0.3113, 0.25, 0.9732], ["Mn", "2e", 0.6709, 0.25, 0.7897], ["Cl", "2e", 0.8897, 0.25, 0.6555], ["Cl", "2e", 0.8786, 0.25, 0.0406], ["Cl", "4f", 0.5652, 0.489, 0.2561]], "relaxed_in": "r²SCAN+U+rVV10 (U = 1.7 eV on Mn)", "before_relaxation": {"source": "a guess, made by putting other elements into another crystal's structure, with its cell estimated from like compounds, by learned potentials and a fit to DFT's volumes", "space_group": "P2_1/m", "cell": {"a": 7.41, "b": 7.388, "c": 9.45, "beta": 108.29}, "sites": [["Fr", "2e", 0.2313, 0.25, 0.4332], ["K", "2e", 0.2889, 0.25, 0.9479], ["Mn", "2e", 0.7357, 0.25, 0.816], ["Cl", "2e", 0.9175, 0.25, 0.6489], ["Cl", "2e", 0.9328, 0.25, 0.0656], ["Cl", "4f", 0.4849, 0.5049, 0.2321]]}}, "notes_on_the_results": {"notes": ["The lowest orders that were compared lie within 1 meV per magnetic atom of each other, so in this method the crystal would order only below about 10 K, if at all, unless other pairs of spins couple more strongly.", "The crystal's relaxation moved far from the starting structure.", "Another structure of this formula, one built by analogy with a form of CsKMnCl₄, in space group P2_1/m too but with its atoms arranged differently, lies 6 meV per atom above the crystal.", "Occupations of the d shells' natural orbitals, out of 1 for each spin, with U = 1.7 eV on Mn: Mn, majority 1.00 × 2, 0.99 × 3 and minority 0.08 × 3, 0.04 × 2.", "The band gap is direct, at Γ."]}, "run_times": {"relaxation_and_ground_state": ["r²SCAN+U+rVV10 single point, 18 runs (spin-polarised): from 15 s (14 atoms, 60 k-points, light settings) to 67 s (28 atoms, 30 k-points, light settings) on 16 vCPUs, summing to 8.7 min.", "r²SCAN+U+rVV10 single point, 4 runs (14 atoms, 24 k-points, spin-polarised, light settings): 24 to 44 s each on 4 vCPUs, summing to 2.3 min.", "r²SCAN+U+rVV10 relaxation, 2 runs (14 atoms, spin-polarised): 23 s (24 k-points, 2 steps) and 6.7 min (3×3×3 k-mesh, 19 steps) on 16 vCPUs.", "r²SCAN+U+rVV10 single point with band energies, 3 runs (14 atoms, spin-polarised): from 57 s (90 k-points, bands at 80 k-points) to 88 s (90 k-points, bands at 5 k-points) on 16 vCPUs, summing to 3.4 min.", "r²SCAN+U+rVV10+SOC single point with band energies (14 atoms, 18 k-points, bands at 12 k-points): 1.8 min on 16 vCPUs (AMD EPYC).", "Together these used 5.7 vCPU-hours."]}}